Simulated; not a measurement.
{"formula": "CdBeTe2", "space_group": "I-42d", "property": "point defect", "of": {"defect": "interstitial H"}, "method": {"name": "HSE06 supercell at one k-point, with the atoms held where r²SCAN+rVV10 left them after a search in PBEsol, and corrected for its size", "program": "VASP 6.6.1, with our DFT code for the band gap and the permittivities, and pydefect 0.10.1 for the correction", "known_error": "Hydrogen's levels were 0.09 eV from measured ones on average in eight semiconductors."}, "notes": ["Charges from +1 to −1 were calculated, in a supercell of 48 atoms whose images lie 11.4 Å apart. There, at one mean-value k-point, away from Γ, VASP relaxed ten defect structures with PBEsol, and then, with r²SCAN+rVV10, the best at each charge that the defect held. A relaxation stops, often at its first step in the second functional, once it is predicted to gain under 4 meV more in the first or 8 meV in the second, and that gain is counted. One that runs out of steps may have up to 50 meV left. The size correction (after Kumagai and Oba) uses a static permittivity of 9.6 to 10.0 by axis.", "Only its likeliest places were calculated, so a lower one may have been missed. Only the nearest neighbours are listed, so longer bonds may be left out.", "The remaining notes are on the crystal's structure and ground state.", "The gap in r²SCAN+rVV10 is typically 20 to 30% too narrow, by our tests.", "With spin–orbit coupling a gap in r²SCAN+rVV10 is usually too narrow, so it needn't be nearer the real one than the gap without."], "caution": "Some of these results are doubtful; see the notes after them.", "values": {"host_band_gap_eV": 2.73, "stable_charges": [1, -1], "transition_levels": [{"charges": "+1/-1", "above_valence_band_eV": 1.02, "below_conduction_band_eV": 1.71}]}, "structure": {"cell": {"a": 6.141, "c": 11.774}, "sites": [["Cd", "4a", 0, 0, 0], ["Be", "4b", 0, 0, 0.5], ["Te", "8d", 0.3002, 0.25, 0.125]], "relaxed_in": "r²SCAN+rVV10", "starting_structure": "a calculated one from the Alexandria database"}, "ground_state": {"method": "r²SCAN+rVV10", "program": "our DFT code", "energy_above_hull_meV_per_atom": 18, "magnetic_order": "none"}, "notes_on_the_results": {"notes": ["VASP then ran HSE06 on three of the defect's structures and on the perfect cell, with the atoms held. Those are the states that were stable in r²SCAN or might become so, and the hybrid hasn't tested any other charge. The valence-band top is the perfect cell's highest level, moved by r²SCAN's step from its k-point to the true top, and the gap of 2.7 eV is HSE06's by our DFT code. These values leave out spin–orbit coupling, which narrows the ground state's gap by 0.26 eV.", "As the Fermi level rises through the gap, the defect's charge goes from +1 to −1. (+1/−1) lies 1.02 eV above the valence-band top and 1.71 eV below the conduction-band bottom. It takes more than one electron at once (negative U), and there the charge 0 lies 0.72 eV higher.", "Counting from the valence-band top, the study from r²SCAN+rVV10's energies, in the same gap, has (+1/−1) at 0.92 eV.", "At a charge of +1, it has 1 Te at 1.69 Å, and one Cd atom has moved 0.7 Å away from it. At a charge of −1, it has 1 Be at 1.38 Å, and one Be atom has moved 1.3 Å towards it.", "HSE06 often makes so wide a gap too narrow, by a few tenths of an eV or, in the widest, by over 2 eV, so levels may lie further from one edge or both than is given, and one just inside the true gap may be missed."]}, "run_times": {"this_property": ["Our DFT code, r²SCAN single point, 2 runs (8 atoms): 7 s (75 k-points) and 13 s (200 k-points) on 4 vCPUs (AMD EPYC).", "Our DFT code, r²SCAN single point with band energies, 3 runs (8 atoms, 75 k-points): from 10 s (bands at 9 k-points) to 19 s (bands at 49 k-points) on 4 vCPUs (AMD EPYC), summing to 39 s.", "Our DFT code, HSE06 single point with band energies (8 atoms, 75 k-points, bands at 3 k-points): 84 s on 16 vCPUs (AMD EPYC).", "Our DFT code, r²SCAN single point with band energies (8 atoms, 5×5×5 k-mesh, bands at 4 k-points): 8 s on 4 vCPUs (AMD EPYC).", "Our DFT code, r²SCAN DFPT Γ-point phonons, permittivity and Born charges with their ground state (8 atoms, 75 k-points, further k-points of its own for the field's response): 38 s on 16 vCPUs (AMD EPYC).", "pydefect, finite-size charge corrections, 12 runs: 2 to 3 s each on 4 vCPUs (Intel Xeon), summing to 25 s.", "Its runs, timed or not, include those on the perfect crystal, and the semilocal search for the defect's structures."]}}